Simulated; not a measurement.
{"formula": "WFeP8", "space_group": "P-31c", "property": "orbital make-up of the electronic states", "method": {"name": "r²SCAN, with Löwdin's projections of the states", "program": "our DFT code", "known_error": "In our tests on 61 crystals, our DFT code and VASP agreed within 0.05 eV on a centre and 1 point on a share nine times in ten, but another choice of orbitals often changes a share by 10 to 60% of itself, and typically moves a centre by 0.1 eV, or by 0.3 for an early metal's d and 0.7 for a metal's p."}, "notes": ["Our DFT code projects the states on free atoms' orbitals, made orthogonal by Löwdin's method, and our own script averages over energy, so counts and shares are approximate.", "A shell's centre is the mean energy of the middle 80% of its filled states, over all its element's atoms, and its marks are the means around their 10% and 90% points. Its count includes its share of the bonds, so a formally empty shell has one too.", "Energies are from the Fermi level, and states are counted down to −12 eV, or −17 for W 5d and P 3p. A shell may have gaps between its marks, so its centre is a mean and needn't be a level. Weight in a distant band can pull a mark far out, and the centre too.", "Densities of states are of both spins, and are converged to about 5%, except beside narrow peaks and in dips. Those at the Fermi level are averaged over about 0.1 eV, so beside a steep edge they take in its tail.", "The rest of the states lies in shells that aren't named, such as most elements' outer s, or in no orbital, as between the atoms. Most metals' empty p shells aren't projected on, so their neighbours' counts and shares take in part of that weight.", "These states are calculated without spin–orbit coupling, which would split W 5d.", "The remaining notes are on the crystal's structure and ground state.", "r²SCAN puts the magnetic metals Cr, Fe and Co too low in energy beside many of their compounds, so one that has been made can seem unstable, most of all where that element is among its competing phases."], "caution": "The crystal's structure or ground state is in some doubt; see the notes after the results.", "values": {"filled_shells": {"W 5d": {"electrons_per_atom": 5.4, "centre_eV": -2.54, "lower_mark_eV": -7.6, "upper_mark_eV": -0.2}, "Fe 3d": {"electrons_per_atom": 7.1, "centre_eV": -1.75, "lower_mark_eV": -4.2, "upper_mark_eV": -0.8}, "P 3p": {"electrons_per_atom": 3.4, "centre_eV": -4.75, "lower_mark_eV": -10.5, "upper_mark_eV": -1.6}}, "states_at_the_fermi_level_per_eV_per_atom": 0.16, "mean_states_per_eV_per_atom_in_ranges_from_the_fermi_level": {"−1.5 to 0 eV": 0.62, "−0.3 to 0 eV": 0.46, "0 to 0.3 eV": 0.054, "0 to 1.5 eV": 0.17}, "shares_at_the_fermi_level_percent": {"W 5d": 55, "P 3p": 22, "Fe 3d": 14, "the rest": 9}, "states_at_the_fermi_level_per_eV_per_atom_of_its_element": {"W 5d": 0.89, "Fe 3d": 0.22, "P 3p": 0.044}}, "structure": {"cell": {"a": 6.168, "c": 8.731}, "sites": [["W", "2c", "1/3", "2/3", 0.25], ["Fe", "2b", 0, 0, 0], ["P", "4f", "1/3", "2/3", 0.5347], ["P", "12i", 0.0432, 0.3135, 0.6484]], "relaxed_in": "r²SCAN", "starting_structure": "a guess, made by putting other elements into another crystal's structure, and relaxing or resizing it with learned potentials"}, "ground_state": {"method": "r²SCAN", "program": "our DFT code", "energy_above_hull_meV_per_atom": 66, "magnetic_order": "none"}, "notes_on_the_results": {"notes": ["Within 1.5 eV of the Fermi level the density of states, per eV and atom and averaged over about 0.1 eV, is highest (1.22) at −1.00 eV. It stays above half of that from −1.38 to −0.73 eV. Unaveraged, it is under 0.002, as in a gap or a very light band, from about +0.82 to +1.07 eV.", "The remaining notes are on the crystal's structure and ground state.", "The ground state's bands, in r²SCAN, touch or overlap only slightly, and that functional can close a real gap."]}, "run_times": {"this_property": ["Our DFT code, r²SCAN single point with density of states (20 atoms, 196 k-points, 1,152-point k-mesh for the density of states): 25 s on 16 vCPUs (AMD EPYC)."]}}